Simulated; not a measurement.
{"formula": "BaAu(SeO3)2", "space_group": "C2/c", "property": "Bader charges", "method": {"name": "r²SCAN, with Bader's analysis of the density", "program": "our DFT code", "known_error": "In our tests on over 100 crystals, our DFT code's and VASP's mean charges of an element differed by 0.01 e in the median, and by about 0.3 e at most, in perchlorates, where our DFT code's match a calculation with all the electrons."}, "notes": ["Sites are numbered by element in the order of the structure's list, and are given only where an element's atoms differ by 0.05 e or more.", "A Bader charge is not an oxidation state: in a salt it's usually smaller, and in an alloy it also counts how the atoms share the space.", "Our own script averages the atoms' charges, and gives any maximum of the density on a bond between two like atoms of a non-metal or metalloid to those atoms.", "The values leave out spin–orbit coupling.", "The remaining notes are on the crystal's structure and ground state.", "r²SCAN can choose the wrong magnetic order, or give one to a crystal that really has none."], "caution": "The crystal's structure or ground state is in some doubt; see the notes after the results.", "values": {"mean_charges_e": {"Ba": 1.71, "Au": 0.9, "Se": 2.02, "O": -1.11}, "charges_of_unlike_sites_e": {"O1": -1.08, "O2": -1.07, "O3": -1.18}, "mean_basin_volumes_Å3": {"Ba": 25.3, "Au": 22.6, "Se": 15.9, "O": 16.2}}, "structure": {"cell": {"a": 8.061, "b": 5.405, "c": 16.4, "beta": 88.4}, "sites": [["Ba", "4e", 0, 0.0305, 0.25], ["Au", "4a", 0, 0, 0], ["Se", "8f", 0.1212, 0.4981, 0.3993], ["O", "8f", 0.0038, 0.2349, 0.8957], ["O", "8f", 0.0367, 0.2815, 0.092], ["O", "8f", 0.1746, 0.4684, 0.3004]], "relaxed_in": "r²SCAN", "starting_structure": "a calculated one from the Open Quantum Materials Database"}, "ground_state": {"method": "r²SCAN", "program": "our DFT code", "energy_above_hull_meV_per_atom": 94, "magnetic_order": "antiferromagnetic"}, "notes_on_the_results": {"notes": ["The remaining notes are on the crystal's structure and ground state.", "Without a U, the gap in r²SCAN of a compound with moments on an open d shell can be several times too narrow."]}, "run_times": {"this_property": ["Our DFT code, r²SCAN single point with Bader charges (40 atoms, 60 k-points, spin-polarised): 69 s on 16 vCPUs (AMD EPYC)."]}}